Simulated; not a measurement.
{"formula": "Sr2CuO2Cl2", "space_group": "I4/mmm", "property": "relaxed structure and formation energy", "method": {"name": "r²SCAN", "program": "dft", "known_error": "On oxides and halides in our tests, it missed measured formation enthalpies by 0.07 eV per atom and volumes by 1% on average. Its competing phases and elements may have used any of our builds. Put on one zero, their energies agreed within 0.13 meV per atom in nine of ten, but about one magnetic run in fifty ended in another state."}, "notes": ["A learned potential took the relaxation's first steps, and DFT finished it. No distortion of lower symmetry was looked for, except any that an order of spins or orbitals brings, so the crystal may be unstable against one.", "The hull is built from a list of measured and predicted phases of these elements, in the same method. Most of those were relaxed by a learned potential and then loosely by DFT, which in a few left the potential's cell as it was.", "In our tests the cohesive energies of 22 transition metals missed by 0.4 eV per atom on average, and a compound carries its elements' errors in proportion.", "The formation energy is relative to fcc Sr (ferromagnetic in r²SCAN, unlike the real metal; the moments lower that metal by about 8 meV per Sr atom), fcc Cu, O₂ molecules and Cl₂ molecules.", "Our list of phases has no other structure of this formula, so none was compared.", "Its gap is called direct or indirect in the zone of the magnetic cell, which is twice as large as the crystal's primitive cell and folds its bands.", "r²SCAN can choose the wrong magnetic order, or give one to a crystal that really has none."], "caution": "Some of these results are doubtful; see the notes after them.", "values": {"formation_energy_eV_per_atom": -2.382, "energy_above_hull_meV_per_atom": 0, "cohesive_energy_eV_per_atom": 4.63, "band_gap_eV": 0.58, "gap_is_direct": false, "least_direct_gap_eV": 1.25, "density_g_per_cm3": 4.58, "volume_Å3_per_atom": 17.68, "magnetic_order": "antiferromagnetic", "kind_of_order_is_decided_in_this_method": true, "net_moment_μB_per_formula_unit": 0.0, "dimensions_of_bonding": 3, "is_polar": false, "nearest_neighbours_Å": {"Cu–O": 1.98, "Sr–O": 2.6, "Cu–Cl": 2.88}, "neighbours": {"Sr": "4 O at 2.60 Å, 5 Cl (4 at 3.04 and 1 at 3.33 Å) and 4 Cu at 3.27 Å", "Cu": "4 O at 1.98 Å and 2 Cl at 2.88 Å [CuO₄Cl₂ octahedron, uneven bonds]", "O": "2 Cu at 1.98 Å (180° apart) and 4 Sr at 2.60 Å", "Cl": "1 Cu at 2.88 Å and 5 Sr (4 at 3.04 and 1 at 3.33 Å)"}, "shortest_distances_of_other_pairs_Å": {"Sr–Sr": 3.37, "Cu–Cu": 3.96}, "lowest_mixture_of_other_formulas": [{"formula": "Sr3Cu2O4Cl2", "space_group": "I4/mmm", "share_of_atoms": 0.629, "formation_energy_eV_per_atom": -2.223, "structure_is_from": "Alexandria"}, {"formula": "Sr4OCl6", "space_group": "P6_3mc", "share_of_atoms": 0.314, "formation_energy_eV_per_atom": -2.928, "structure_is_from": "the Materials Project"}, {"formula": "CuO", "space_group": "C2/c", "share_of_atoms": 0.057, "formation_energy_eV_per_atom": -0.771, "structure_is_from": "the Materials Project"}], "energy_above_that_mixture_meV_per_atom": -21}, "measured": ["Measured at an unlisted temperature: a = 3.975 Å and c = 15.618 Å (Grande and Müller-Buschbaum, Zeitschrift für anorganische und allgemeine Chemie, 1975; COD 2002194). The relaxed volume is 0.3% larger. In the measured cell, the relaxed fractional coordinates put every atom within 0.02 Å of its measured place.", "The measured optical gap is about 2 eV, at the peak of the charge-transfer exciton, at an unstated temperature, from the optical absorption spectrum, taken here to be of the form with space group I4/mmm (quoted by Lövenich et al., arXiv:cond-mat/0103034, 2001).", "The measured magnetic order is antiferromagnetic, with collinear moments, down to 10 K (quoted by Boulanger et al., Nature Communications, 2020).", "The measured ordered moment of its Cu atoms is 0.34 μB, at a low temperature, by neutron scattering (quoted by Tranquada, arXiv:cond-mat/0512115, 2005).", "The measured Néel temperature is 256 K, by neutron scattering (quoted by Tranquada, arXiv:cond-mat/0512115, 2005).", "The measured direction of the moments is along [110], down to 10 K (quoted by Boulanger et al., Nature Communications, 2020).", "The measured top of the magnon band is 310 meV (quoted by Lebert et al., arXiv:1610.08383, 2016).", "A real order can be non-collinear, or repeat over a longer distance than any of the few arrangements that are calculated.", "An ordered moment that is measured by neutrons includes the orbital part, and in an antiferromagnet is lowered by zero-point fluctuations of the spins, while a calculated one is the spin within a sphere.", "Measured: optical gap 2.0 eV (roughly, at the peak of the charge-transfer exciton, at an unstated temperature, from the optical absorption spectrum).", "Measured: volume 17.63 Å³/atom (diffraction)."], "structure": {"cell": {"a": 3.959, "c": 15.792}, "sites": [["Sr", "4e", 0, 0, 0.3933], ["Cu", "2a", 0, 0, 0], ["O", "4c", 0, 0.5, 0], ["Cl", "4e", 0, 0, 0.1822]], "relaxed_in": "r²SCAN", "before_relaxation": {"source": "a measured one from the Crystallography Open Database", "space_group": "I4/mmm", "cell": {"a": 3.975, "c": 15.618}, "sites": [["Sr", "4e", 0, 0, 0.3922], ["Cu", "2a", 0, 0, 0], ["O", "4c", 0, 0.5, 0], ["Cl", "4e", 0, 0, 0.1832]]}}, "notes_on_the_results": {"notes": ["Through its 4 O and 5 Cl, Sr shares faces with 5 Sr and 4 Cu, edges with 4 Sr, and corners with 8 Sr and 1 Cu. Through its 4 O and 2 Cl, Cu shares faces with 8 Sr, and corners with 2 Sr and 4 Cu (Cu–O–Cu 180°).", "The relaxed crystal is itself among the listed phases, one from the Materials Project, and the Materials Project or the COD lists a sample in its space group.", "Without a U, the gap in r²SCAN of a compound with moments on an open d shell can be several times too narrow."]}, "run_times": {"relaxation_and_ground_state": ["r²SCAN single point, 12 runs: from 4 s (7 atoms, 243 k-points, light settings) to 25 s (7 atoms, 800 k-points, spin-polarised) on 4 vCPUs, summing to 2.3 min.", "r²SCAN single point, 3 runs (14 atoms, spin-polarised): from 8 s to 13 s (both of those: 144 k-points, light settings) on 16 vCPUs (AMD EPYC), summing to 31 s.", "r²SCAN relaxation, 6 runs (spin-polarised): from 7 s (7 atoms, 400 k-points, 4 steps) to 13 s (14 atoms, 200 k-points, 4 steps) on 16 vCPUs (AMD EPYC), summing to 54 s.", "r²SCAN single point with band energies, 3 runs (14 atoms, 200 k-points, spin-polarised): from 13 s (bands at 34 k-points) to 18 s (bands at 106 k-points) on 16 vCPUs (AMD EPYC), summing to 48 s.", "Together these used 45 vCPU-minutes."]}}